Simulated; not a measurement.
{"what": "The least recoil energy that knocks MoH off a surface, as in sputtering and in the ion step of plasma atomic layer etching", "surface": "bare Mo(110), then modified (added H: 24 in the cell, or 28.6 per nm²)", "kick": "It's given to the group MoH, led by its Mo, with ligands that it shared with its neighbours, along the outward normal.", "series": "Other records change the material, its ending, the modifier, its coverage, the kicked atoms or the angle.", "method": "Born–Oppenheimer molecular dynamics in plane-wave PAW DFT, with r²SCAN in VASP, a cutoff of 400 eV and no dipole correction. It has a shifted 2×2 mesh, Gaussian smearing of 0.2 eV, whose free energy it follows, and the PAW files H and Mo.", "search": "The kicked atoms are given one common velocity, and the rest start still, at 0 K. Velocity Verlet moves them on VASP's forces, with no thermostat and a time step that keeps each move under about 0.1 Å. As bonds stretch, the electrons are solved again from spin-polarised starts, and a lower state is taken. A trial near the threshold then goes back to about where that state became the lower. The energy that it still gains is added to the outward motion of the kicked atoms and their ligands. A trial ends once the leading atom has turned back, or has come clear, with whatever it carries, by 2.5 Å more than the covalent radii's sum and at least 4 Å, or by 0.8 Å less once it's over the whole slab and pulled by under 0.2 eV/Å. One that does neither in 1.6 ps or 700 steps, or that nears the slab's next image, counts as not leaving. One that is clear counts as leaving if it has energy to spare. That is its kinetic energy along the normal, less the binding that remains and the numerical drift of the total energy, of which a hot molecule, or one with atoms that weren't kicked, is charged only its rise's share. The binding comes from the slab and the fragment calculated apart, each neutral and as it stands. Kicks are tried until one that takes it off and one that doesn't lie within 6%. That assumes that a stronger kick never does less, which can fail where the atom runs into others or can take them with it. Where that seemed likely, a weaker kick was tried too.", "limits": "This is one site and one direction, and counts only the first flight. What leaves is taken to be neutral, and the electrons stay in their lowest state that was found. Their total spin is free to change, which a real flight may be too quick for, and would then cost more. There are no vibrations, which would spread the threshold, and no spin–orbit coupling, which would lower it for a heavy open-shell atom. It isn't the ion energy at which sputtering begins, since an ion passes on only part of its energy, and that has to be turned outwards.", "check_against_measurements": "Three thresholds in r²SCAN were checked against electron-beam damage. A threshold's largest part is the energy to free an atom, which was checked by 24 elements' cohesive energies, without zero-point or spin–orbit terms. In r²SCAN those are a mean of 0.36 eV (6%) off, and the differences between elements 0.51 eV (25%), of which 94% have the right sign. The three thresholds meet the marks that were set beforehand, but those differences miss theirs, of 20%, so a comparison between elemental solids is rough. Mo's own cohesive energy is 5.70 eV, 16.5% under the measured one (Kittel, 2005). Its bonds to other elements weren't checked.", "slab": "Mo₆₀H₂₄, over 84 Å². The slab was cut from the bulk crystal, with 5 atomic layers. The lowest 2 are held at the bulk's places. The modified layer is the lowest, in r²SCAN+rVV10 in our DFT code, of those that learned potentials proposed after 26,161 trial structures. A plasma leaves a layer that is less ordered, and often thicker. Its lattice is r²SCAN+rVV10's, from our DFT code. Its free atoms were relaxed in r²SCAN in VASP, to a largest force of 0.04 eV/Å.", "threshold_in_r²SCAN": {"eV": 8.16, "between_eV": [7.939, 8.376], "found": "as the middle of those two kicks, to within 2.7%", "the_Mo_leaves_just_above_it_as": "Mo"}, "the_kicked_atoms": {"about": "In r²SCAN, before the kick. Bonds are judged by distance, up to 1.25 times the covalent radii's sum, but none is counted between a compound's cations, and only one for an H on a non-metal. Bader's charges scatter by about 0.1 e between like atoms.", "kicked_mass_Da": 97.0, "depth_of_the_Mo_under_the_highest_atom_Å": 3.1, "bonds_to_the_rest_Å": {"Mo–Mo": [2.51, 2.64, 2.7, 2.71, 2.8, 2.81, 3.02, 3.05, 3.09], "Mo–H": [1.92, 1.94, 1.98], "H–Mo": [1.91, 1.96]}, "bonds_within_the_group_Å": {"Mo–H": [1.86]}, "in_the_way": "Going straight, a kicked Mo would pass 1.59 Å from H 70. They're 1.92 Å apart at rest, and their covalent radii sum to 1.85. So it probably has to squeeze past, and the threshold may not be a measure of its bonds alone.", "Bader_charges_e": {"the_kicked_Mo": 0.41, "the_whole_group": 0.05, "mean_of_the_atoms_that_hold_it": {"H": -0.34, "Mo": 0.35}}}, "frozen_removal_energy": {"about": "The energy to take the kicked atoms far away with every atom frozen, theirs and the slab's, as single points on the r²SCAN structure. The slab and the free atoms are each neutral, and each the lowest that a few starting spins led to. The other methods start from r²SCAN's electronic states, and only rVV10 has long-range dispersion. Nothing relaxes, so it's more than a desorption energy.", "eV": {"r²SCAN": 7.23, "r²SCAN+rVV10": 7.67, "PBEsol": 8.93, "RPBE": 6.57}, "the_methods": "agree that it costs energy", "spread_eV": 2.36, "spread_%_of_r²SCAN's": 32.6, "moments_in_r²SCAN_μB": {"free MoH": 5, "the slab that is left": 0.0}}, "trials_in_r²SCAN": [{"kick_eV": 7.939, "outcome": "the Mo turned back", "kicked_atoms_that_the_Mo_left_behind": ["H"], "after_fs": 376, "steps_calculated": 214, "highest_rise_of_the_group's_centre_Å": 4.78, "gained_by_changes_of_spin_state_eV": 0.01, "drift_of_the_total_energy_%_of_the_kick": 0.0}, {"kick_eV": 8.376, "outcome": "Mo leaves", "kicked_atoms_that_the_Mo_left_behind": ["H"], "after_fs": 412, "steps_calculated": 241, "highest_rise_of_the_group's_centre_Å": 6.13, "kinetic_energy_along_the_normal_eV": 0.16, "binding_that_remains_eV": 0.07, "spare_eV": 0.07, "gained_by_changes_of_spin_state_eV": 0.02, "drift_of_the_total_energy_%_of_the_kick": 0.2}, {"kick_eV": 8.837, "outcome": "Mo leaves", "kicked_atoms_that_the_Mo_left_behind": ["H"], "after_fs": 290, "steps_calculated": 174, "highest_rise_of_the_group's_centre_Å": 5.88, "kinetic_energy_along_the_normal_eV": 0.61, "binding_that_remains_eV": 0.08, "spare_eV": 0.51, "gained_by_changes_of_spin_state_eV": 0.01, "drift_of_the_total_energy_%_of_the_kick": 0.2}, {"kick_eV": 10.42, "outcome": "Mo leaves", "kicked_atoms_that_the_Mo_left_behind": ["H"], "after_fs": 206, "steps_calculated": 132, "highest_rise_of_the_group's_centre_Å": 5.95, "kinetic_energy_along_the_normal_eV": 2.26, "binding_that_remains_eV": 0.05, "spare_eV": 2.19, "gained_by_changes_of_spin_state_eV": 0.01, "drift_of_the_total_energy_%_of_the_kick": 0.2}], "the_slowest_flight_that_left": {"about": "In r²SCAN, after the kick of 8.376 eV. The rise, the kinetic energy and the pull are along the normal, for the centre of mass of the kicked atoms with any ligands that hung on them, less any that have broken away. Their moment is that within the PAW spheres, which hold only part of it.", "columns": ["fs", "rise_Å", "kinetic_energy_eV", "the_cell's_potential_energy_eV", "pull_back_eV_per_Å", "moment_μB"], "rows": [[13.99, 0.55, 6.94, 1.07, 3.08, 0.0], [28.07, 1.05, 6.11, 1.87, 0.9, 1.76], [42.63, 1.55, 5.3, 2.48, 2.15, 2.68], [58.24, 2.03, 4.6, 3.17, 1.27, 3.14], [75.43, 2.51, 3.23, 3.96, 2.65, 3.71], [95.95, 3.0, 2.39, 5.28, 2.86, 4.11], [120.64, 3.52, 1.53, 6.08, 1.59, 4.23], [153.71, 4.02, 0.87, 6.64, 0.89, 4.43], [194.75, 4.51, 0.56, 6.93, 0.51, 4.48], [247.37, 5.01, 0.37, 6.8, 0.27, 4.53], [310.52, 5.5, 0.25, 6.84, 0.22, 4.53], [390.28, 6.01, 0.17, 6.88, 0.09, 4.55]], "hardest_pull_eV_per_Å": 3.49, "at_a_rise_of_Å": 0.38, "as_Mo_comes_clear": {"angle_from_the_normal_deg": 51, "kinetic_energy_of_its_sideways_motion_eV": 0.24, "kinetic_energy_of_the_slab_eV": 1.16, "largest_move_of_an_atom_of_the_slab_Å": 1.87}}, "tests_of_the_method": {"The frozen removal energy in r²SCAN on a shifted 4×4 mesh": {"eV": 7.23, "difference_eV": 0.0, "difference_%": 0.0}}, "structure": {"about": "In Å, with atoms counted from 0.", "cell": [[10.428, 0.0, 0.0], [-3.792, 8.044, 0.0], [0.0, 0.0, 25.9]], "symbols": ["Mo", "Mo", "Mo", "Mo", "Mo", "Mo", "Mo", "Mo", "Mo", "Mo", "Mo", "Mo", "Mo", "Mo", "Mo", "Mo", "Mo", "Mo", "Mo", "Mo", "Mo", "Mo", "Mo", "Mo", "Mo", "Mo", "Mo", "Mo", "Mo", "Mo", "Mo", "Mo", "Mo", "Mo", "Mo", "Mo", "Mo", "Mo", "Mo", "Mo", "H", "H", "H", "H", "H", "H", "H", "Mo", "Mo", "Mo", "Mo", "Mo", "Mo", "Mo", "Mo", "Mo", "Mo", "Mo", "Mo", "Mo", "Mo", "Mo", "H", "H", "H", "H", "H", "H", "H", "H", "H", "H", "Mo", "H", "H", "H", "H", "Mo", "Mo", "Mo", "Mo", "H", "H", "H"], "positions": [[-0.474, 4.692, 2.0], [0.0, 7.373, 2.0], [1.422, 0.67, 2.0], [1.896, 3.352, 2.0], [2.37, 6.033, 2.0], [4.266, 2.011, 2.0], [4.74, 4.692, 2.0], [5.214, 7.373, 2.0], [6.636, 0.67, 2.0], [7.11, 3.352, 2.0], [-2.844, 6.033, 2.0], [-0.948, 2.011, 2.0], [0.948, 5.362, 4.223], [5.214, 0.0, 4.223], [2.844, 1.341, 4.223], [3.318, 4.022, 4.223], [3.792, 6.703, 4.223], [5.688, 2.681, 4.223], [6.162, 5.362, 4.223], [0.0, 0.0, 4.223], [8.058, 1.341, 4.223], [-1.896, 4.022, 4.223], [-1.422, 6.703, 4.223], [0.474, 2.681, 4.223], [2.38, 6.031, 6.431], [6.612, 0.653, 6.474], [4.262, 2.02, 6.452], [4.746, 4.688, 6.444], [5.221, 7.389, 6.451], [7.117, 3.357, 6.46], [3.802, 6.677, 8.669], [8.076, 1.361, 8.689], [5.638, 2.654, 8.666], [6.174, 5.395, 8.682], [-0.014, -0.001, 8.703], [-1.914, 3.998, 8.689], [5.203, 7.353, 10.867], [-2.987, 5.948, 10.968], [1.432, 0.662, 11.049], [-0.401, 4.823, 10.878], [0.247, 1.401, 12.262], [4.621, 8.83, 11.891], [5.689, 5.812, 11.915], [-3.016, 4.68, 12.348], [-3.594, 7.478, 11.916], [5.9, 4.006, 9.939], [0.167, 3.312, 11.796], [9.468, 2.007, 6.437], [13.749, -3.348, 6.432], [11.389, -2.004, 6.476], [11.844, 0.679, 6.43], [12.321, 3.342, 6.439], [14.214, -0.672, 6.446], [10.903, 2.681, 8.661], [15.159, -2.691, 8.616], [12.786, -1.323, 8.65], [13.249, 1.323, 8.656], [7.109, -4.01, 8.683], [5.244, 0.002, 8.663], [12.27, 3.298, 10.721], [4.276, 1.963, 11.033], [6.787, 0.758, 10.761], [7.131, -2.786, 12.319], [11.699, 4.853, 11.786], [14.932, -1.504, 10.041], [12.975, 1.971, 11.891], [4.287, 0.816, 12.512], [4.323, 3.299, 12.331], [13.631, 0.442, 10.308], [5.245, -1.159, 12.374], [7.276, -0.754, 11.829], [13.639, -2.63, 12.661], [13.807, -0.877, 12.27], [12.394, 0.167, 12.751], [14.371, -0.746, 13.858], [5.008, 0.258, 10.59], [12.96, -1.522, 10.589], [-0.921, 2.05, 10.953], [7.333, 3.394, 10.998], [6.166, -1.975, 10.95], [8.258, -3.428, 11.0], [12.921, -1.334, 13.596], [9.83, -5.881, 11.868], [8.493, 2.824, 12.32]], "held_atoms": [0, 1, 2, 3, 4, 5, 6, 7, 8, 9, 10, 11, 12, 13, 14, 15, 16, 17, 18, 19, 20, 21, 22, 23], "kicked_atoms": [61, 75], "direction_of_the_kick": [0, 0, 1], "moves_of_over_0.2_Å_by_the_end_of_the_trial_at_8.376_eV": {"Mo 38": [0.2, -0.01, -0.04], "H 40": [0.22, 0.14, -0.27], "H 41": [0.28, -0.16, 0.17], "H 42": [0.25, -0.13, 0.04], "H 43": [0.9, -0.02, -0.56], "Mo 61": [-1.01, -1.37, 6.13], "H 62": [0.35, 0.46, -0.08], "H 64": [0.23, 0.21, -0.1], "H 66": [0.28, 0.05, -0.12], "H 67": [0.23, 0.05, 0.01], "H 68": [0.81, 0.1, -0.32], "H 69": [0.19, 0.2, -0.23], "H 70": [0.02, 0.19, -0.71], "H 71": [0.25, 0.11, -0.01], "Mo 72": [0.16, 0.16, -0.11], "H 74": [0.35, 0.25, -0.2], "H 75": [1.35, 0.85, -0.97], "H 81": [0.3, 0.24, -0.01], "H 82": [0.18, -0.17, -0.31], "H 83": [-0.28, -0.18, -0.01]}}, "run_times": ["r²SCAN relaxation in VASP (84 atoms): 966 s on 32 vCPUs (AMD EPYC).", "single point in VASP (r²SCAN), 7 runs (82 to 84 atoms): 229 to 1,542 s each on 32 vCPUs (AMD EPYC, Intel Xeon).", "single points of a free atom or molecule in VASP, in several spin states (r²SCAN), 2 runs (1 to 2 atoms): 193 to 260 s each on 16 vCPUs (AMD EPYC).", "a leg of a r²SCAN trajectory in VASP, 23 runs (84 atoms): 2,786 to 10,864 s each on 32 vCPUs (AMD EPYC, Intel Xeon).", "single points in VASP (r²SCAN, r²SCAN+rVV10, PBEsol, RPBE), 2 runs (82 to 84 atoms): 358 to 428 s each on 32 vCPUs (AMD EPYC).", "single points of a free atom or molecule in VASP, in several spin states (r²SCAN, r²SCAN+rVV10, PBEsol, RPBE) (2 atoms): 197 s on 16 vCPUs (Intel Xeon).", "r²SCAN single point in VASP, with Bader's charges by critic2 (84 atoms): 365 s on 32 vCPUs (AMD EPYC)."]}